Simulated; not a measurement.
{"formula": "SrMo6S8", "space_group": "R-3", "property": "dilute substitutional solute", "of": {"solute": "Au"}, "method": {"name": "r²SCAN supercell, relaxed in a fixed cell and corrected for its strain", "program": "dft", "known_error": "In pure non-magnetic metals, plain r²SCAN missed 22 measured heats of solution by 0.13 eV on average and up to 0.5, 32 changes of volume by 0.6 Å³ and up to 3.8, with transition metals' the worst, and 18 bindings with a vacancy by 0.07 eV and up to 0.2, and all three heats at saturation were 0.3 to 0.7 eV too high; no compound was checked; no magnet was checked in this functional."}, "notes": ["One atom of Au took the place of one of S or Sr or Mo in a ferromagnetic supercell of 60 atoms that repeats every 11.4 Å, and the atoms were relaxed in the fixed cell. Each of four unlike sites was calculated.", "An element's sites are numbered in the order in which the structure lists them."], "caution": "The crystal's structure or ground state is in some doubt; see the notes after the results.", "structure": {"cell": {"a": 9.314, "c": 11.624}, "sites": [["Sr", "3a", 0, 0, 0], ["Mo", "18f", 0.0134, 0.1704, 0.4053], ["S", "6c", 0, 0, 0.2467], ["S", "18f", 0.0115, 0.3768, 0.2517]], "relaxed_in": "r²SCAN", "starting_structure": "a measured one from the Crystallography Open Database"}, "values": {"replaces": "S", "site": ["S", "18f", 0.0115, 0.3768, 0.2517], "heat_of_solution_from_its_element_eV": 0.99, "chemical_potential_of_the_replaced_atom_for_that_heat_from_its_element_eV": -1.55, "heat_of_solution_at_saturation_eV": 0.99, "change_of_volume_Å3_per_solute_atom": 1.6}, "ground_state": {"method": "r²SCAN", "program": "dft", "energy_above_hull_meV_per_atom": 0, "magnetic_order": "ferromagnetic", "kind_of_order_is_decided_in_this_method": false}, "notes_on_the_results": {"notes": ["Its heat of solution on S2 is 0.99 eV, counted from fcc Au (space group Fm-3m). That is for the growth of the host that favours the solute most, with a chemical potential, counted from the element at 0 K, of −1.55 eV for S, in equilibrium with elemental Mo and solid SrS from the Materials Project. The heat would be 1.59 eV on S1, 1.83 eV on Sr and 2.59 eV on Mo, in the growth that favours each. So those differences needn't be site preferences. The Au prefers the site of S2 to that of Sr by 1.52 eV where the host is grown poorest in S, the site of S2 to that of Sr by 0.75 eV where it is poorest in Sr, and the site of S2 to that of Sr by 1.11 eV where it is poorest in Mo. None of the compounds of Au that were calculated would form first in that growth, so the heat at saturation is the same. The higher the heat at saturation, the less dissolves.", "With the Au on S2, relaxing moves the nearest atoms: 4 Mo by between 0.01 Å inwards and 0.15 Å outwards. The Au ends 0.50 Å off the site, and as nearest neighbours has 4 Mo at 2.73 to 2.94 Å, 2 S at 3.02 to 3.27 Å and 1 Sr at 3.22 Å. By the cell's stress and the host's bulk modulus, each atom of Au would swell the crystal by 1.6 Å³, or 8% of a mean atom's volume. The Au has next to no moment. It changes the crystal's net moment by −4.77 μB. The supercell loses most of its net moment, so a lone defect's effect on the moment may be very different.", "On S1 the Au would change the volume by +2.1 Å³, ends 1.07 Å off the site, and has 2 S at 2.53 to 2.99 Å, 2 Mo at 2.66 to 2.69 Å and 1 Sr at 2.91 Å. On Sr it would change the volume by −3.6 Å³, ends 1.58 Å off the site, and has 4 S at 2.44 to 2.88 Å. On Mo it would change the volume by +0.6 Å³, and has 5 S at 2.46 to 2.84 Å and 4 Mo at 2.82 to 2.91 Å.", "No site between the atoms was calculated. Each cell was relaxed again after the Au had been pushed 0.3 Å off its place, so that no symmetry could hold it. That lowered the cell's energy by 0.07 eV for the lone Au on S1 and 0.48 eV for the lone Au on Sr, and the results above are for those forms. A lower form may still have been missed. Zero-point motion and the entropy of vibrations are left out.", "The remaining notes are on the crystal's structure and ground state.", "The magnetic order is undecided, since a rougher run with opposed spins, which are slight within the atomic spheres, ended near or below parallel spins and wasn't followed up. DFT often gives a metal weak moments that the real one lacks, so this one's may not be real.", "The ground state's Fermi level lies about 0.4 eV below a gap of about 1.2 eV, with 2 holes between them for every 15 atoms."]}, "run_times": {"this_property": ["Choice of a supercell: 2 s on 16 vCPUs (AMD EPYC).", "r²SCAN single point, 15 runs: from 20 s (15 atoms, 500 k-points, spin-polarised) to 19 min (60 atoms, 5×5×5 k-mesh, spin-polarised) on 16 vCPUs (AMD EPYC), summing to 86 min.", "r²SCAN relaxation in a fixed cell, 19 runs (60 atoms, 3×3×3 k-mesh): from 51 s (spin-polarised, 4 steps) to 13 min (spin-polarised, 20 steps) on 16 vCPUs (AMD EPYC), summing to 2.0 h.", "Together these used 55 vCPU-hours.", "Its runs, timed or not, include those on the perfect crystal, but not any shared ones behind its elements' energies and its competing phases."]}}